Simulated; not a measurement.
{"material": "amorphous SiO₂/largely crystalline HfO₂ with an oxide layer of 75% Dy and 25% Sr", "family": "dipole layers between amorphous silica and largely crystalline hafnia", "design": {"dopant": "Dy", "codopant": "Sr", "share": 25}, "added_cations_1e14_per_cm2": {"Dy": 5.44, "Sr": 1.81}, "method": "Learned potentials made this structure. NEP89 quenched the two films, and PET-MAD relaxed them, and then, with every mass set to 25 u, melted the middle of the stack at 5000 K, held it at 3200 K for 4.5 ps, cooled it to 1400 K in 9 ps and then to 100 K, and relaxed it. r²SCAN in our DFT code at 500 eV (PAW, Γ point, dipole correction) then relaxed it for up to 12 steps, towards 0.12 eV/Å. Atoms tagged 0 stayed where the potentials put them, and those tagged 2 moved as one body. The undoped stacks' and crystalline oxides' values were calculated beforehand in our DFT code, with the same PAW files. A threshold shift is the vacuum step of a blank, which is the same stack with a layer of HfO₂, less this stack's. The learned potential is poor for open 4f shells, so it melted Y in place of Dy, and only the DFT relaxation tells the two apart. There Dy is trivalent, with its 4f electrons held in the core, so their levels are left out of the gap.", "check_against_measurements": "This method missed its check: for six elements, differences between mean shifts were 0.32 V off, where 0.25 was allowed and predicting no change gives 0.44. That supports a large change's direction, and not its size. The other quantities are unchecked. Measured with Dy alone, in other stacks: about −0.25 V from a 1 nm cap, of which an unknown share reached the interface (Van Elshocht et al., Journal of Vacuum Science and Technology B 27, 209, 2009). Measured with Sr alone, in other stacks: the most negative of five caps of unknown dose (Kirsch et al., Applied Physics Letters, 2008), whose shifts were 0.25 to 0.6 V in size (Sivasubramani et al., VLSI Symposium 2007).", "limits": "There is no silicon channel, gate metal or fixed charge, and the layer was put at the interface by hand. The potentials have no explicit long-range electrostatics. PET-MAD's energies favour large dipoles more than r²SCAN's do, so it probably exaggerates differences between layers. The slab's free faces can set its gap. The melt's height is fixed by an assumed volume for each oxide, which the added thickness mostly repeats.", "note": "This is one small glass. Its step scatters from glass to glass by 0.6 to 1.2 V, depending on the layer, so only the mean of many is a prediction. A state's shares are as our DFT code divides it among the atoms, and another division would give other shares.", "caution": "Some of these results are doubtful; see the notes after them.", "zero_of_the_shifts": "The blank only adds HfO₂ to HfO₂, which should shift nothing, yet its vacuum step lies 0.26 ± 0.05 V from that of the stack with no layer, for an unknown cause. So the zero of these shifts is unsure by about that much, and those from the blank were mostly more negative than the measured ones.", "threshold_shift_of_all_cells_V": {"mean": -0.654, "standard_error": 0.077, "cells": 128, "mean_from_the_stack_with_no_layer": -0.39}, "r2SCAN": {"vacuum_step_hafnia_less_silica_eV": -2.506, "slab_gap_eV": 2.893, "highest_filled_state_shares": {"Si": 0.04, "O": 0.93, "Hf": 0.0, "Sr": 0.03, "Dy": 0.0}, "lowest_empty_state_shares": {"Si": 0.0, "O": 0.42, "Hf": 0.54, "Sr": 0.0, "Dy": 0.03}, "threshold_shift_V": 0.998, "largest_force_left_eV_per_angstrom": 0.129, "dopants": {"Dy": {"effective_coordination_number": 5.55, "oxygen_bond_angstrom": 2.264, "share_of_its_oxygens_on_Si": 0.68, "share_of_its_oxygens_on_Hf": 0.45}, "Sr": {"effective_coordination_number": 4.06, "oxygen_bond_angstrom": 2.479, "share_of_its_oxygens_on_Si": 0.44, "share_of_its_oxygens_on_Hf": 0.56}}, "Si_O_Si_bridges": 38, "oxygens_on_one_Si": 20, "O_O_bonds": 0}, "structure_from_the_learned_potentials": {"cell_angstrom": [10.5, 10.5, 29.0], "elements": "Si O O O O O O Si O Si O O Si O Si Si O O O O O O O Si O Si Si Si O Si O O Si O Si O O O Si Si O O O O O O Si Si O O O O O O Si Si O O O O O Si Si O O O O Si O Si O Si O Hf Hf O Hf Hf Hf O O Hf Hf O O Hf Hf O Hf O O O O O O O Hf O Hf Hf O O O Hf O O O O O O Hf O O Hf O O O Hf O O O Hf O O O Hf O Hf O O O O O O O Hf Hf O Hf Hf O O O O O O Sr O O Dy O Dy Dy Dy Dy O O Dy O O Sr O O", "tags": "0001010101010001011001101010100111000001011010011110001100101100101111101222212122212212112121222111122122112211111112222221122111212121122121111111111111111111111", "positions_angstrom": [[4.192, 7.309, 6.131], [10.113, 2.678, 6.807], [5.676, 0.878, 5.009], [4.353, 6.801, 12.6], [7.445, 2.252, 6.514], [6.4, 0.358, 11.248], [2.158, 2.069, 6.285], [6.438, 1.873, 11.708], [2.629, 6.923, 5.903], [0.605, 0.811, 15.098], [1.363, 6.406, 8.231], [4.739, 6.111, 9.905], [7.486, 5.762, 8.465], [6.693, 7.176, 8.352], [5.198, 10.013, 5.828], [8.974, 1.66, 10.305], [8.448, 8.192, 6.264], [7.665, 5.311, 9.98], [10.168, 6.933, 10.403], [10.499, 6.681, 5.864], [5.989, 3.708, 5.141], [2.306, 2.531, 11.006], [2.394, 7.01, 10.65], [3.377, 1.341, 7.081], [2.122, 0.427, 14.623], [1.363, 6.176, 6.603], [5.136, 3.058, 14.11], [5.959, 2.256, 5.891], [5.605, 4.566, 14.146], [1.162, 3.162, 6.967], [6.44, 9.789, 6.849], [0.502, 5.158, 12.904], [3.731, 6.25, 11.159], [9.182, 0.278, 11.015], [8.837, 1.728, 7.111], [5.156, 6.067, 5.771], [8.263, 9.516, 8.667], [6.666, 4.734, 7.511], [5.213, 7.354, 8.969], [10.024, 5.85, 14.042], [4.788, 8.552, 5.224], [2.692, 6.043, 14.738], [5.435, 8.574, 9.996], [4.737, 2.256, 6.991], [3.433, 4.715, 11.505], [1.644, 3.34, 8.522], [6.424, 5.077, 5.917], [3.674, 3.15, 11.612], [0.477, 2.391, 15.027], [9.292, 10.338, 18.806], [10.121, 7.425, 14.422], [8.926, 6.031, 7.782], [8.643, 1.626, 8.719], [3.774, 10.405, 6.497], [3.682, 7.145, 14.114], [1.072, 6.43, 9.84], [4.245, 7.67, 7.728], [7.83, 5.786, 5.416], [7.811, 2.572, 11.131], [1.404, 4.589, 6.28], [4.264, 10.03, 15.947], [1.132, 9.502, 17.33], [8.938, 6.659, 6.271], [8.978, 0.225, 6.499], [10.231, 2.753, 10.465], [2.813, 1.052, 8.578], [0.989, 4.842, 10.347], [1.224, 3.264, 10.037], [6.235, 2.154, 13.295], [2.928, 9.618, 15.103], [3.678, 2.922, 13.235], [8.029, 9.513, 7.057], [7.365, 10.033, 15.515], [9.569, 1.506, 23.565], [4.321, 9.339, 22.464], [0.822, 7.9, 23.988], [6.07, 1.504, 23.565], [1.12, 3.232, 18.529], [9.569, 6.755, 23.564], [4.221, 9.513, 20.341], [2.571, 8.222, 22.171], [7.819, 9.342, 22.467], [2.57, 6.752, 23.561], [2.541, 4.367, 17.544], [0.817, 5.459, 23.93], [0.82, 4.088, 22.462], [6.323, 6.954, 19.88], [7.815, 5.462, 23.937], [2.775, 0.646, 19.827], [0.404, 6.896, 19.997], [7.821, 2.654, 23.991], [0.808, 9.389, 20.449], [6.07, 2.974, 22.175], [2.759, 1.825, 18.071], [7.821, 7.903, 23.991], [4.319, 7.9, 23.99], [7.818, 4.092, 22.465], [4.349, 3.939, 20.241], [8.663, 8.857, 14.418], [6.091, 10.285, 19.662], [7.651, 9.099, 20.409], [2.57, 2.972, 22.17], [4.318, 2.651, 23.989], [3.981, 5.282, 18.721], [7.815, 0.212, 23.939], [9.558, 0.253, 21.98], [6.071, 0.155, 17.658], [4.34, 6.718, 20.161], [0.822, 2.65, 23.989], [2.565, 0.248, 21.979], [9.679, 5.299, 19.782], [7.699, 8.275, 12.822], [0.082, 5.075, 15.355], [4.595, 1.528, 17.237], [0.806, 4.127, 20.318], [3.083, 8.631, 13.844], [6.053, 8.293, 18.412], [0.82, 9.338, 22.463], [9.569, 8.226, 22.176], [6.065, 0.251, 21.979], [0.817, 0.209, 23.932], [4.32, 4.089, 22.462], [2.566, 5.498, 21.978], [7.376, 1.465, 19.893], [7.91, 4.132, 20.338], [6.07, 6.752, 23.564], [6.064, 5.501, 21.978], [6.194, 3.203, 19.666], [8.356, 6.827, 19.471], [1.036, 1.615, 19.984], [4.32, 0.209, 23.935], [1.916, 8.76, 16.089], [6.071, 8.225, 22.176], [10.499, 4.987, 18.017], [9.558, 5.502, 21.978], [6.048, 8.825, 16.381], [9.475, 1.338, 19.987], [9.57, 2.976, 22.176], [2.57, 1.503, 23.562], [9.622, 8.483, 19.65], [4.32, 5.458, 23.934], [0.503, 0.37, 16.719], [5.995, 2.86, 17.744], [5.997, 5.352, 18.711], [9.91, 10.476, 14.428], [8.569, 5.486, 13.363], [8.298, 1.374, 16.792], [7.476, 7.54, 15.541], [2.299, 9.739, 18.438], [9.339, 5.014, 11.239], [4.731, 1.383, 19.574], [6.618, 6.442, 13.815], [1.215, 6.37, 16.766], [1.721, 4.01, 14.297], [7.759, 9.153, 10.663], [9.687, 2.552, 18.428], [4.968, 7.442, 15.084], [2.45, 7.841, 19.888], [0.118, 8.309, 17.763], [4.651, 2.388, 15.474], [4.766, 0.226, 9.45], [5.041, 2.533, 11.0], [2.906, 6.852, 18.047]]}, "structure_after_r2SCAN": {"cell_angstrom": [10.5, 10.5, 29.0], "elements": "Si O O O O O O Si O Si O O Si O Si Si O O O O O O O Si O Si Si Si O Si O O Si O Si O O O Si Si O O O O O O Si Si O O O O O O Si Si O O O O O Si Si O O O O Si O Si O Si O Hf Hf O Hf Hf Hf O O Hf Hf O O Hf Hf O Hf O O O O O O O Hf O Hf Hf O O O Hf O O O O O O Hf O O Hf O O O Hf O O O Hf O O O Hf O Hf O O O O O O O Hf Hf O Hf Hf O O O O O O Sr O O Dy O Dy Dy Dy Dy O O Dy O O Sr O O", "tags": "0001010101010001011001101010100111000001011010011110001100101100101111101222212122212212112121222111122122112211111112222221122111212121122121111111111111111111111", "positions_angstrom": [[4.192, 7.309, 6.131], [10.113, 2.678, 6.807], [5.676, 0.878, 5.009], [4.336, 6.954, 12.504], [7.445, 2.252, 6.514], [6.073, 0.495, 11.083], [2.158, 2.069, 6.285], [6.277, 2.005, 11.528], [2.629, 6.923, 5.903], [0.585, 1.009, 14.749], [1.363, 6.406, 8.231], [4.693, 6.106, 9.89], [7.486, 5.762, 8.465], [6.693, 7.176, 8.352], [5.198, 10.013, 5.828], [8.882, 1.722, 10.3], [8.448, 8.192, 6.264], [7.624, 5.324, 9.985], [10.128, 6.961, 10.389], [10.499, 6.681, 5.864], [5.989, 3.708, 5.141], [2.241, 2.594, 10.992], [2.346, 7.134, 10.598], [3.377, 1.341, 7.081], [2.151, 0.682, 14.356], [1.363, 6.176, 6.603], [5.103, 3.184, 13.954], [5.959, 2.256, 5.891], [5.57, 4.693, 13.975], [1.162, 3.162, 6.967], [6.44, 9.789, 6.849], [0.484, 5.348, 12.846], [3.673, 6.347, 11.11], [8.986, 0.361, 11.072], [8.837, 1.728, 7.111], [5.156, 6.067, 5.771], [8.263, 9.516, 8.667], [6.666, 4.734, 7.511], [5.213, 7.354, 8.969], [9.984, 5.942, 14.001], [4.788, 8.552, 5.224], [2.619, 6.338, 14.593], [5.305, 8.58, 10.008], [4.737, 2.256, 6.991], [3.248, 4.869, 11.563], [1.644, 3.34, 8.522], [6.424, 5.077, 5.917], [3.582, 3.315, 11.547], [0.392, 2.563, 14.535], [9.307, 10.709, 18.523], [10.087, 7.503, 14.471], [8.926, 6.031, 7.782], [8.643, 1.626, 8.719], [3.774, 10.405, 6.497], [3.664, 7.384, 13.98], [1.023, 6.474, 9.812], [4.245, 7.67, 7.728], [7.83, 5.786, 5.416], [7.688, 2.649, 11.016], [1.404, 4.589, 6.28], [4.255, 10.262, 15.761], [1.088, 9.822, 17.061], [8.938, 6.659, 6.271], [8.978, 0.225, 6.499], [10.165, 2.797, 10.475], [2.813, 1.052, 8.578], [0.938, 4.883, 10.317], [1.144, 3.307, 10.01], [6.157, 2.228, 13.154], [2.938, 9.884, 14.885], [3.626, 3.018, 13.151], [8.029, 9.513, 7.057], [7.403, 10.226, 15.353], [9.519, 1.89, 23.332], [4.272, 9.723, 22.231], [0.773, 8.284, 23.756], [6.02, 1.888, 23.333], [1.035, 3.591, 18.32], [9.519, 7.139, 23.331], [4.138, 9.822, 20.119], [2.521, 8.606, 21.939], [7.769, 9.726, 22.235], [2.521, 7.136, 23.328], [2.462, 4.645, 17.221], [0.767, 5.843, 23.698], [0.77, 4.472, 22.23], [6.268, 7.089, 19.616], [7.765, 5.846, 23.705], [2.642, 0.952, 19.601], [0.353, 7.296, 19.815], [7.772, 3.038, 23.758], [0.807, 9.806, 20.2], [6.021, 3.358, 21.943], [2.68, 2.156, 17.891], [7.772, 8.287, 23.759], [4.27, 8.284, 23.757], [7.769, 4.476, 22.233], [4.292, 4.269, 19.987], [8.654, 8.99, 14.283], [6.032, 10.562, 19.47], [7.699, 9.579, 20.192], [2.521, 3.356, 21.938], [4.268, 3.035, 23.757], [3.885, 5.561, 18.42], [7.766, 0.596, 23.707], [9.508, 0.637, 21.748], [6.056, 0.422, 17.469], [4.286, 6.981, 19.878], [0.773, 3.034, 23.756], [2.516, 0.632, 21.746], [9.63, 5.702, 19.565], [7.652, 8.374, 12.732], [0.084, 5.141, 15.276], [4.536, 1.757, 17.094], [0.751, 4.509, 20.099], [3.138, 8.894, 13.624], [6.024, 8.579, 18.274], [0.771, 9.722, 22.23], [9.519, 8.61, 21.943], [6.016, 0.635, 21.747], [0.767, 0.593, 23.7], [4.27, 4.473, 22.23], [2.517, 5.882, 21.746], [7.331, 1.81, 19.662], [7.788, 4.572, 20.096], [6.021, 7.136, 23.332], [6.014, 5.885, 21.745], [6.126, 3.487, 19.437], [8.311, 7.231, 19.247], [0.957, 2.003, 19.79], [4.271, 0.593, 23.703], [1.878, 9.05, 15.837], [6.022, 8.609, 21.944], [10.465, 5.382, 17.835], [9.508, 5.886, 21.746], [6.04, 9.065, 16.231], [9.414, 1.67, 19.754], [9.52, 3.36, 21.943], [2.521, 1.887, 23.33], [9.587, 8.865, 19.408], [4.27, 5.842, 23.702], [0.49, 0.688, 16.407], [5.935, 3.118, 17.534], [5.898, 5.64, 18.339], [9.994, 10.51, 14.138], [8.529, 5.594, 13.345], [8.218, 1.665, 16.592], [7.433, 7.731, 15.452], [2.259, 10.057, 18.165], [9.304, 5.075, 11.222], [4.671, 1.667, 19.356], [6.591, 6.591, 13.752], [1.118, 6.713, 16.467], [1.758, 4.211, 14.18], [7.492, 9.316, 10.577], [9.616, 2.914, 18.205], [4.932, 7.658, 14.971], [2.426, 8.164, 19.65], [0.062, 8.652, 17.517], [4.624, 2.567, 15.339], [3.749, -0.116, 10.25], [4.958, 2.824, 10.905], [2.795, 7.134, 17.812]]}, "notes_on_the_results": {"known_limit": "Where our DFT code holds a lanthanide's 4f shell in the core, it uses pslibrary's PAW files with an added f projector. That projector was set by agreement with VASP, so a repeat in VASP isn't wholly independent. "}, "run_times": ["melt and quench of 2 cells with the learned potential PET-MAD, 64 runs (163 atoms): 3,008 to 5,317 s each on 4 vCPUs (AMD EPYC, Intel Xeon).", "r²SCAN relaxation in our DFT code, 128 runs (163 atoms): 132 to 800 s each on 16 vCPUs (AMD EPYC, Intel Xeon).", "HSE06 single point in our DFT code, 4 runs (163 atoms): 485 to 1,202 s each on 16 vCPUs (AMD EPYC, Intel Xeon)."]}